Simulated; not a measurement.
{"formula": "MgPd2PtB", "space_group": "P4/mmm", "property": "electric field gradients and quadrupole couplings", "method": {"name": "r²SCAN", "program": "our DFT code", "known_error": "These runs use's own PAW data, which differ from the ground state's."}, "notes": ["The gradients are for atoms at rest. Vzz is the tensor's principal value of largest size. A coupling is the size of eQVzz/h, for the isotope's tabulated quadrupole moment Q (Stone, IAEA, INDC(NDS)-0833, 2021).", "Spin–orbit coupling is left out, which can move the gradients at and beside Pt. In our tests it moved some heavy elements' by next to nothing, and Bi's in Bi₂Se₃ by over half.", "We haven't compared a gradient at Pt with measurement, so the known error doesn't cover it."], "caution": "Some of these results are doubtful; see the notes after them.", "values": {"sites": {"Mg": {"Vzz_1e21_V_per_m2": 0.53, "asymmetry": 0.0, "isotope": "25Mg", "quadrupole_coupling_size_MHz": 2.55, "highest_NQR_line_MHz": 0.766}, "Pd": {"Vzz_1e21_V_per_m2": 2.35, "asymmetry": 0.86, "isotope": "105Pd", "quadrupole_coupling_size_MHz": 37.5, "highest_NQR_line_MHz": 10.1}, "Pt": {"Vzz_1e21_V_per_m2": -14.1, "asymmetry": 0.0, "Vzz_axis": "along c (towards a neighbouring B)"}, "B": {"Vzz_1e21_V_per_m2": -0.53, "asymmetry": 0.0, "isotope": "11B", "quadrupole_coupling_size_MHz": 0.517, "highest_NQR_line_MHz": 0.259}}}, "structure": {"cell": {"a": 4.188, "c": 4.119}, "sites": [["Mg", "1a", 0, 0, 0], ["Pd", "2e", 0, 0.5, 0.5], ["Pt", "1c", 0.5, 0.5, 0], ["B", "1d", 0.5, 0.5, 0.5]], "relaxed_in": "r²SCAN", "starting_structure": "a calculated one, made by putting other elements into a structure from the Materials Project or the Crystallography Open Database and relaxing it with the learned potential PET-OMat"}, "ground_state": {"method": "r²SCAN", "program": "our DFT code", "energy_above_hull_meV_per_atom": 80, "magnetic_order": "none"}, "notes_on_the_results": {"notes": ["By Löwdin's projections in our DFT code, Pt's d orbitals hold 9.04 electrons, and dxy + dx²−y² − (dxz + dyz)/2 − dz² is +0.44, with z along the axis of Vzz. These counts move charge from anions to cations, so they compare only between sites with like neighbours, and to about 0.03 electron. A positive imbalance makes Vzz more positive, but uneven p orbitals, which aren't counted, often outweigh it.", "The gradient at Pd and Pt is what is left of large parts that cancel. In our repeats of gradients over 0.3 × 10²¹ V/m² that passed our other checks, our DFT code's and VASP's sizes differed by over a quarter at 3 of 36 sites of Pd.", "At Mg, Pd and B, a coarser mesh of k-points may change the gradient by up to a quarter, or by 0.04 × 10²¹ V/m² where it is small.", "Where the asymmetry is near 1, Vzz's sign and axis say little."]}, "run_times": {"this_property": ["Our DFT code, r²SCAN single point with electric field gradients (5 atoms, 5,488 k-points): 42 s on 4 vCPUs (Intel Xeon).", "Our DFT code, r²SCAN single point with electric field gradients on a coarser k-mesh as a check (5 atoms, 2,592 k-points): 15 s on 4 vCPUs (Intel Xeon).", "Our DFT code, r²SCAN single point (5 atoms, 1,152 k-points): 13 s on 4 vCPUs (AMD EPYC).", "Together these used 4.7 vCPU-minutes."]}}